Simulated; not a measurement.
{"formula": "LiBaPO4", "space_group": "P31c", "property": "elastic stiffness", "method": {"name": "r²SCAN, from the stresses under strains of about 1% with the atoms relaxed, at 0 K", "program": "dft", "known_error": "In our tests of r²SCAN on semiconductors and insulators without moments, the bulk modulus was typically 6% from the measured one (167 crystals), and the shear modulus 4%, mostly too high (57)."}, "notes": ["The constants are the independent ones, in Voigt's notation, with x along a and y in the plane of a and b.", "The first three moduli are a polycrystal's, as Hill's means of Reuss's and Voigt's bounds, and they give the sound speeds and the Debye temperature. The hydrostatic bulk modulus is a single crystal's, in the limit of zero pressure. The minimum conductivity is Cahill's estimate of what vibrations alone would carry in the same solid fully disordered, at high temperature, and isn't the crystal's.", "An elastically stable crystal can still have unstable vibrations.", "The remaining notes are on the crystal's structure and ground state.", "The gap in r²SCAN is typically 20 to 30% too narrow, by our tests."], "caution": "Some of these results are doubtful; see the notes after them.", "structure": {"cell": {"a": 5.116, "c": 8.692}, "sites": [["Li", "2b", "1/3", "2/3", 0], ["Ba", "2a", 0, 0, 0.1923], ["P", "2b", "1/3", "2/3", 0.3956], ["O", "2b", "1/3", "2/3", 0.2175], ["O", "6c", 0.0519, 0.3757, 0.4505]], "relaxed_in": "r²SCAN", "starting_structure": "a calculated one from the Open Quantum Materials Database"}, "values": {"bulk_modulus_GPa": 73.5, "shear_modulus_GPa": 21.8, "young_modulus_GPa": 59.5, "poisson_ratio": 0.36, "elastically_stable": true, "elastic_constants_GPa": {"C11": 92.4, "C12": 70.3, "C13": 46.4, "C33": 156, "C44": 40.6, "C15": -12.5}, "density_g_per_cm3": 4.03, "hydrostatic_bulk_modulus_GPa": 72.9, "bulk_modulus_bounds_GPa": [72.9, 74.1], "shear_modulus_bounds_GPa": [13.3, 30.3], "universal_anisotropy_index": 6.4, "bulk_over_shear_modulus": 3.37, "young_moduli_along_x_y_z_GPa": [26.0, 26.0, 129], "linear_compressibilities_along_x_y_z_per_TPa": [5.2, 5.2, 3.32], "longitudinal_sound_speed_km_per_s": 5.04, "transverse_sound_speed_km_per_s": 2.33, "mean_sound_speed_km_per_s": 2.62, "debye_temperature_K": 323, "minimum_lattice_thermal_conductivity_W_per_m_K": 0.93}, "ground_state": {"method": "r²SCAN", "program": "dft", "energy_above_hull_meV_per_atom": 7, "magnetic_order": "none"}, "notes_on_the_results": {"notes": ["The crystal is so anisotropic that its polycrystal's shear modulus, and what follows from that, is only a rough guide.", "The remaining notes are on the crystal's structure and ground state.", "The crystal's relaxation began in space group Cc with 14 atoms in the primitive cell, and ended within 0.03 Å of the higher symmetry of space group P31c."]}, "run_times": {"this_property": ["r²SCAN relaxation in a fixed cell for the elastic constants, 9 runs (14 atoms, 96 k-points): from 8 s (1 step) to 31 s (7 steps) on 16 vCPUs (AMD EPYC), summing to 3.1 min."]}}